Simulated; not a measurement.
{"formula": "Ca3Zn2In", "space_group": "Cmmm", "property": "orbital make-up of the electronic states", "method": {"name": "r²SCAN, with Löwdin's projections of the states", "program": "our DFT code", "known_error": "In our tests on 61 crystals, our DFT code and VASP agreed within 0.05 eV on a centre and 1 point on a share nine times in ten, but another choice of orbitals often changes a share by 10 to 60% of itself, and typically moves a centre by 0.1 eV, or by 0.3 for an early metal's d and 0.7 for a metal's p."}, "notes": ["Our DFT code projects the states on free atoms' orbitals, made orthogonal by Löwdin's method, and our own script averages over energy, so counts and shares are approximate.", "A shell's centre is the mean energy of the middle 80% of its filled states, over all its element's atoms, and its marks are the means around their 10% and 90% points. Its count includes its share of the bonds, so a formally empty shell has one too.", "In our tests against measurement (in arXiv:1505.05245 and arXiv:2007.11150), r²SCAN put the d states of Zn and Cd 1.6 to 3.2 eV too high.", "Energies are from the Fermi level, and states are counted down to −17 eV. A shell may have gaps between its marks, so its centre is a mean and needn't be a level. Weight in a distant band can pull a mark far out, and the centre too.", "Densities of states are of both spins, and are converged to about 5%, except beside narrow peaks and in dips. Those at the Fermi level are averaged over about 0.1 eV, so beside a steep edge they take in its tail.", "The rest of the states lies in shells that aren't named, such as most elements' outer s, or in no orbital, as between the atoms. Most metals' empty p shells aren't projected on, so their neighbours' counts and shares take in part of that weight.", "The empty d shell of Ca is projected on for the shares, and not for the counts.", "The d shell of Ca is wide enough to take in part of the neighbours' states, so its weight at the Fermi level can be too high.", "These states are calculated without spin–orbit coupling, which would split In 5p."], "structure": {"cell": {"a": 5.264, "b": 15.77, "c": 3.726}, "sites": [["Ca", "2a", 0, 0, 0], ["Ca", "4i", 0, 0.3276, 0], ["Zn", "4j", 0, 0.1626, 0.5], ["In", "2c", 0.5, 0, 0.5]], "relaxed_in": "r²SCAN", "starting_structure": "a calculated one from the Alexandria database"}, "values": {"filled_shells": {"Zn 3d": {"electrons_per_atom": 10.0, "centre_eV": -7.19, "lower_mark_eV": -7.3, "upper_mark_eV": -7.1}, "In 5s": {"electrons_per_atom": 1.6, "centre_eV": -5.26, "lower_mark_eV": -6.8, "upper_mark_eV": -2.5}, "In 5p": {"electrons_per_atom": 3.3, "centre_eV": -1.44, "lower_mark_eV": -4.1, "upper_mark_eV": -0.4}}, "states_at_the_fermi_level_per_eV_per_atom": 0.55, "mean_states_per_eV_per_atom_in_ranges_from_the_fermi_level": {"−1.5 to 0 eV": 0.59, "−0.3 to 0 eV": 0.54, "0 to 0.3 eV": 0.55, "0 to 1.5 eV": 0.46}, "shares_at_the_fermi_level_percent": {"Ca 3d": 48, "In 5p": 14, "In 5s": 1, "the rest": 36}, "states_at_the_fermi_level_per_eV_per_atom_of_its_element": {"Ca 3d": 0.53, "Zn 3d": 0.005, "In 5s": 0.04, "In 5p": 0.47}}, "ground_state": {"method": "r²SCAN", "program": "our DFT code", "energy_above_hull_meV_per_atom": 45, "magnetic_order": "none"}, "notes_on_the_results": {"notes": ["Within 1.5 eV of the Fermi level the density of states, per eV and atom and averaged over about 0.1 eV, is highest (0.91) at −0.85 eV. It stays above half of that from −1.23 to +0.47 eV. Within 1.5 eV of the Fermi level it is lowest (0.38) at the lower end of that range."]}, "run_times": {"this_property": ["Our DFT code, r²SCAN single point with density of states, 2 runs (6 atoms, 490 k-points, 3,042-point k-mesh for the density of states): 17 to 20 s each on 16 vCPUs (AMD EPYC).", "Of these, the runs added for the analysis of the shells (methods run: r²SCAN) used 4.5 vCPU-minutes.", "Of these, the runs added for the analysis of the Fermi level (methods run: r²SCAN) used 5.3 vCPU-minutes.", "A calculation may also rest on runs that weren't added for it."]}}